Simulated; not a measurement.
{"formula": "EuPO4", "space_group": "P2_1/c", "property": "relaxed structure and ground state", "method": {"name": "PBE", "program": "dft", "in_general": "The crystal is relaxed with density functional theory in a plane-wave PAW code, using PBE, a GGA functional, with spin. DFT starts from a learned potential's guess (PET-MAD or PET-OMat) where that lies near the starting structure, and from the starting structure too where the guess goes far. A few collinear magnetic orders are tried wherever a moment survives, and the relaxation keeps the starting symmetry unless such an order lowers it. All this is at 0 K, for perfectly ordered crystals, without zero-point energy, spin–orbit coupling, a Hubbard U or long-range dispersion forces.", "caveats": ["The ground state's runs didn't search the filling of the open d or f shell, so a state of lower energy, perhaps with a gap, may have been missed."]}, "caution": "Some of these results are doubtful; see the notes after them.", "structure": {"cell": {"a": 6.436, "b": 7.008, "c": 8.145, "beta": 125.87}, "sites": [["Eu", "4e", 0.1872, 0.1579, 0.2849], ["P", "4e", 0.3067, 0.6619, 0.1956], ["O", "4e", 0.1168, 0.6666, 0.6163], ["O", "4e", 0.1861, 0.5049, 0.2498], ["O", "4e", 0.339, 0.6012, 0.0283], ["O", "4e", 0.4145, 0.2113, 0.1251]], "relaxed_in": "PBE", "starting_structure": "a measured one from the Crystallography Open Database", "before_relaxation": {"space_group": "P2_1/c", "cell": {"a": 6.349, "b": 6.862, "c": 8.017, "beta": 126.26}, "sites": [["Eu", "4e", 0.1839, 0.156, 0.2815], ["P", "4e", 0.3101, 0.6615, 0.1971], ["O", "4e", 0.1184, 0.665, 0.6167], ["O", "4e", 0.1896, 0.5012, 0.2487], ["O", "4e", 0.3373, 0.6022, 0.0257], ["O", "4e", 0.4085, 0.2135, 0.1204]]}}, "values": {"volume_Å3_per_atom": 12.4, "density_g_per_cm3": 5.51, "formation_energy_eV_per_atom": -2.692, "band_gap_eV": 0.0, "magnetic_order": "ferromagnetic", "net_spin_moment_μB_per_formula_unit": 6.0, "largest_atomic_spin_moment_μB": 6.09}, "measured": ["Measured at an unlisted temperature: a = 6.349 Å, b = 6.862 Å, c = 8.017 Å and β = 126.26° (Ni et al., American Mineralogist 80, 21, 1995; COD 9001652). The relaxed volume is 5.7% larger. In the measured cell, the relaxed fractional coordinates put every atom within 0.04 Å of its measured place."], "notes_on_the_results": {"notes": ["Relaxed EuPO₄: space group P2_1/c, 24 atoms in the primitive cell, 12.40 Å³ per atom, 5.51 g/cm³", "Neighbours: Eu has 9 O at 2.43 to 2.80 Å [1 more O at 3.27 Å]. P has 4 O (3 at 1.55 and 1 at 1.56 Å). O1 has 1 P at 1.56 Å and 3 Eu (1 at 2.56, 1 at 2.65 and 1 at 2.80 Å). O2 has 1 P at 1.55 Å and 2 Eu at 2.45 and 2.49 Å. O3 has 1 P at 1.55 Å and 2 Eu at 2.43 and 2.52 Å. O4 has 1 P at 1.55 Å and 2 Eu at 2.43 and 2.49 Å.", "Formation energy: −2.692 eV per atom, from bcc Eu (space group Im-3m, antiferromagnetic in PBE), black P (space group Cmce; measured enthalpies start from red P or else from white P, which lies higher) and O₂ molecules.", "A moment of about 6 μB marks Eu as trivalent, or nearly so. The real trivalent ion has no moment in its ground state, since its orbital moment, which is left out here, cancels its spin. PBE also puts its one empty majority-spin 4f level at or just above the Fermi level, which closes any real gap or makes it far too narrow.", "Magnetism: ferromagnetic, with a net moment of 6.00 μB per formula unit (μ₀M = 0.940 T). The moments within atomic spheres, whose radii are about 0.4 of each atom's shortest bond and so grow with it, are Eu 6.09, O1 −0.04, O2 −0.05, O3 −0.05, O4 −0.06 μB.", "This is the lowest state found from 13 collinear starts. On the structure relaxed from parallel spins, rougher runs with fewer k-points give the states these energies in meV per Eu, by the share of Eu–Eu pairs that are opposed: parallel, 0; 2/3 at 4.10 Å, none at 4.27 Å and none at 5.91 Å, +23; 1/3 at 4.10 Å, half at 4.27 Å and none at 5.91 Å, +23; 1/3 at 4.10 Å, half at 4.27 Å and all at 5.91 Å, +25; all at 4.10 Å, none at 4.27 Å and all at 5.91 Å, +31. With each relaxed and with the full k-points, the best other state lies 23 meV per Eu higher. The list leaves out further states, from +28 up.", "Band gap (PBE): none, as the valence and conduction bands overlap, by at least 0.09 eV. The density of states at the Fermi level, averaged over about 0.1 eV, is 1.28 per eV per atom. Its spin polarisation is 100%, in favour of the majority spin. It is a half-metal: the minority spin has a gap of 4.38 eV, with the Fermi level 0.43 eV above the gap's lower edge. But PBE puts europium's filled 4f states too high, which often closes a gap, and makes what is said of the two spins unreliable. The electrons here nearly fill whole bands, so the real crystal may well be a semiconductor."], "on_the_method": {"caveats": ["A moment of about 6 μB marks Eu as trivalent, or nearly so. The real trivalent ion has no moment in its ground state, since its orbital moment, which is left out here, cancels its spin. PBE also puts its one empty majority-spin 4f level at or just above the Fermi level, which closes any real gap or makes it far too narrow.", "The density of states at the Fermi level, averaged over about 0.1 eV, is 1.28 per eV per atom. Its spin polarisation is 100%, in favour of the majority spin. It is a half-metal: the minority spin has a gap of 4.38 eV, with the Fermi level 0.43 eV above the gap's lower edge. But PBE puts europium's filled 4f states too high, which often closes a gap, and makes what is said of the two spins unreliable."]}}, "run_times": {"this_calculation": ["The learned potential PET-OMat, first guess at the structure, which DFT may not use (24 atoms): 8 s on 4 vCPUs (AMD EPYC).", "PBE single point, 4 runs (24 atoms, spin-polarised): from 16 s (36 k-points) to 30 s (60 k-points, light settings) on 4 vCPUs (AMD EPYC), summing to 93 s.", "PBE single point, 18 runs (spin-polarised): from 6 s (24 atoms, 72 k-points, light settings) to 2.1 min (48 atoms, 160 k-points) on 16 vCPUs, summing to 8.8 min.", "PBE relaxation, 3 runs (spin-polarised): from 41 s (24 atoms, 150 k-points, 7 steps) to 2.3 min (48 atoms, 72 k-points, 5 steps) on 16 vCPUs (Intel Xeon), summing to 4.6 min.", "PBE single point with band energies, 2 runs (24 atoms, 320 k-points, spin-polarised): 54 s (bands at 19 k-points) and 68 s (bands at 240 k-points) on 16 vCPUs (AMD EPYC).", "Together these used 4.2 vCPU-hours."]}}